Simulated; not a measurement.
{"step": "HI* + Cl* → HCl* + I*", "covered_by": "Cl*, 10 in the cell, or 8.9 a nm²", "face": "Mo(110)", "about": "Part of a network of reactions for the thermal atomic layer deposition of Mo on itself. The slab was cut from the crystal at rev-vdW-DF2's lattice (a = 3.149 Å), and is 6.7 Å thick, with its lowest 50% of atoms held. In rev-vdW-DF2's tests of this slab with Cl, CO and an adatom, a finer k-mesh than the energies' moved an energy of adsorption by up to 0.03 eV (1.5%), a wider cell (where the site was the same) by 0.02 eV (0.8%), and more held layers by 0.02 eV (0.9%), where the percentages are of those energies' mean size. ", "method": "Plane-wave PAW DFT in our DFT code. rev-vdW-DF2 made the structures and vibrations, from starts that learned potentials proposed, and r²SCAN+rVV10, optB88-vdW and RPBE are single points on those structures. optB88-vdW is close kin to rev-vdW-DF2, so their agreement shows little. RPBE has no dispersion, so it binds large fragments too weakly, to the slab and to each other. A star marks what is adsorbed. Energies are electronic, with no zero-point energy unless they say so. PET-MAD ran with D3 dispersion. The slab is Mo64, with its lowest 32 atoms held, in a cell of 1.12 nm² by 25 Å, with a dipole correction. Its k-mesh is 2×2 shifted for structures and 3×3 for energies, which are extrapolated from a Gaussian smearing of 0.2 eV. Each energy had a search for lower electronic states. rev-vdW-DF2's also tested for a magnet, and the other methods have spin only where it found one. In a bond or a structure the slab's atoms are marked (s) and the layer's (l), and z is from the slab's highest atom under the layer alone. Atoms count as bonded within 1.22 times the sum of their covalent radii plus 0.1 Å, and hollows of different stacking aren't told apart. Wavenumbers are with the slab held still, so by the reduced mass the stretch of a bond to one of its atoms is too low, by up to about half where that atom is much the lighter. The layer is held still too, so the stretch of a heavy atom's bond to one of its light atoms can be several times too low. The layer's copies are spectators, and whatever the equation names is added to them. Every structure has that same count, which stay whole on the slab but are arranged anew, and its energy is taken against the layer alone, as its own search arranged it, which needn't be the lowest way. What is added can squeeze the spectators into the rest of a small cell, which can cost more than on a wide face at this coverage. Only a metal atom that is added, bare or in a complex, may bond to spectators, and not if one of its ligands is their like. Any other bond to one counts as another species, and so as another step. Whether such a layer would form, or last at a process's temperature, isn't tested here. Each reactant and product is at its lowest found, in a cell of its own with the whole layer.", "the_layer_alone_in_rev-vdW-DF2": {"copies_by_their_bonds": {"Cl to 3 Mo": 10}}, "search": "The learned potential PET-MAD began 18 scans and 40 guesses with the bonds half made, tried tops in 64 further arrangements of the spectators, and refined the lowest. DFT tried 3 of its lowest paths, and a lower one may exist. Moves between sites, of the spectators too, are taken to be faster than the step.", "known_errors": ["Against 15 barriers of small molecules on Ru, Rh, Ir and NiAl, derived from measurements (three are those of functionals that match molecular beams, one of them RPBE), the mean absolute error was 0.41 eV (46% of the mean size) in rev-vdW-DF2, 0.50 (55%) in r²SCAN+rVV10, 0.35 (39%) in optB88-vdW and 0.16 (18%) in RPBE. On average rev-vdW-DF2 put the 7 from the gas 0.56 eV (77%) too low, the 5 splittings on the surface 0.29 eV (31%) too low and the 3 recombinations 0.28 eV (22%) too high. In rev-vdW-DF2, 29 differences between them of over 0.2 eV (0.87 on average) were 58% off, and 86% had the right sign. So rev-vdW-DF2 missed our pass mark (0.2 eV and 25%, with differences under 50% off and 85% right in sign). RPBE met it. Trends between faces are barely tested. No measured case had a halogen, a precursor or a large ligand, or was on Mo or a silicide.", "That check is of clean faces. Among spectators only two values were checked, water's binding among O on Ru and CO's barrier to burning among O on Rh (with 0.44 of a layer, against the measured 0.5), and the mean absolute error was 0.18 eV (20% of the mean size) in rev-vdW-DF2, 0.33 (37%) in r²SCAN+rVV10, 0.18 (21%) in optB88-vdW and 0.27 (30%) in RPBE. These are too few for a pass.", "A lower arrangement may exist. A fragment that is no step's reactant has seldom had such a start.", "Of 161 random states and tops on covered faces, a search twice as long from another seed found one lower by over 0.1 eV for 29 (18%), by 1.12 eV at most, and only a higher one for 25. It found one for 1 of the 2 that had none.", "In 14 random cases with no spin in the narrower cells, VASP's r²SCAN+rVV10 gave the saddles' heights over their two ends within 0.008 eV of this program's on average (1.0% of their mean size), and 0.04 eV at worst."], "outcome": "The top is a saddle that was converged on DFT's forces, with a negative curvature along its mode. DFT relaxations from its two sides gave the structures before and after it. Those could stop at 0.05 eV/Å, so either may be a shelf and no true minimum.", "top_above_the_reactants_eV": {"covered": {"rev-vdW-DF2": 0.81, "r²SCAN+rVV10": 0.85, "optB88-vdW": 0.75, "RPBE": 0.92, "range": "0.17 eV, 20% of their mean size (0.10 eV without RPBE)"}, "clean": {"rev-vdW-DF2": 0.21, "r²SCAN+rVV10": 0.22, "optB88-vdW": 0.22, "RPBE": 0.24}}, "top_above_the_products_eV": {"covered": {"rev-vdW-DF2": 0.92, "r²SCAN+rVV10": 0.92, "optB88-vdW": 0.82, "RPBE": 0.98, "range": "0.16 eV, 18% of their mean size (0.10 eV without RPBE)"}, "clean": {"rev-vdW-DF2": 0.17, "r²SCAN+rVV10": 0.2, "optB88-vdW": 0.19, "RPBE": 0.34}}, "reaction_energy_eV": {"covered": {"rev-vdW-DF2": -0.11, "r²SCAN+rVV10": -0.07, "optB88-vdW": -0.07, "RPBE": -0.06, "range": "0.05 eV, of values near zero (0.04 eV without RPBE)", "signs": "agree"}, "clean": {"rev-vdW-DF2": 0.04, "r²SCAN+rVV10": 0.02, "optB88-vdW": 0.03, "RPBE": -0.1}}, "rise_of_the_top_from_the_clean_face_eV": {"rev-vdW-DF2": 2.82, "r²SCAN+rVV10": 2.87, "optB88-vdW": 2.75, "RPBE": 3.07, "range": "0.32 eV, 11% of their mean size (0.12 eV without RPBE)", "signs": "agree"}, "rates": {"about": "By transition-state theory, at kT/h over the highest in free energy of the top and the two sides, with no tunnelling, diffusion or count of equivalent paths. Where two fragments meet, a constant is per site, and is to be multiplied by both coverages. The adsorbate's atoms vibrate harmonically on a rigid slab, with imaginary modes and those under 50 cm⁻¹ raised to that, which understates the entropy of what is loosely bound. They leave out the layer's own vibrations and the entropy of its arrangements.", "°C": [200, 300, 400], "forward": {"rev-vdW-DF2_zero_point_change_to_the_top_eV": -0.03, "rev-vdW-DF2_prefactor_over_the_top_at_300_°C_per_s": "8.6e+11", "log10_rate_constant_per_s": {"rev-vdW-DF2": [3.7, 5.1, 6.1], "r²SCAN+rVV10": [3.2, 4.7, 5.8], "optB88-vdW": [4.3, 5.6, 6.5], "RPBE": [2.5, 4.1, 5.3], "range": [1.8, 1.5, 1.2], "range_without_RPBE": [1.1, 0.9, 0.7]}}, "backward": {"rev-vdW-DF2_zero_point_change_to_the_top_eV": -0.06, "rev-vdW-DF2_prefactor_over_the_top_at_300_°C_per_s": "2.9e+11", "log10_rate_constant_per_s": {"rev-vdW-DF2": [2.3, 3.9, 5.0], "r²SCAN+rVV10": [2.3, 3.9, 5.0], "optB88-vdW": [3.3, 4.7, 5.7], "RPBE": [1.7, 3.4, 4.5], "range": [1.6, 1.3, 1.2], "range_without_RPBE": [1.0, 0.8, 0.7]}}}, "in_rev-vdW-DF2": {"apart": {"HI*": "it lies clear of the slab", "Cl*": "Cl to 3 Mo", "HCl*": "it lies clear of the slab", "I*": "I to 3 Mo"}, "along_the_path": {"before": {"eV_against_the_top_on_the_structures_mesh": -0.91, "parting_I1–H2_Å": 1.67, "forming_H2–Cl3_Å": 3.35, "bonded": "Cl to 3 Mo"}, "top": {"eV_against_the_top_on_the_structures_mesh": 0.0, "parting_I1–H2_Å": 1.99, "forming_H2–Cl3_Å": 1.49, "bonded": "no bond to the slab"}, "after": {"eV_against_the_top_on_the_structures_mesh": -0.76, "parting_I1–H2_Å": 3.3, "forming_H2–Cl3_Å": 1.31, "bonded": "I to 3 Mo"}}, "at_the_top": {"bonds_to_the_slab_Å": "none, and the nearest contact is 3.27 Å", "own_bonds_Å": {"I1–H2": 1.99, "H2–Cl3": 1.49}, "bader_charge_e": -0.58, "bader_charges_e": {"I1": -0.38, "H2": 0.27, "Cl3": -0.47}, "work_function_eV": {"the_layer_alone": 4.63, "with_it": 5.39}, "wavenumbers_cm-1": "78i 39 44 54 103 226 632 649 918", "to_the_nearest_spectators_Å": ["Cl3–Cl(l) 3.20", "Cl3–Cl(l) 3.23", "Cl3–Cl(l) 3.33"], "structure_Å": "I1 0.00 0.00 3.49; H2 -0.80 1.79 3.13; Cl3 -1.39 3.11 2.80; Cl(l) 0.29 5.60 1.68; Cl(l) -3.94 4.76 1.70; Cl(l) -3.23 0.58 1.66"}}, "notes": ["HI* is bound differently on the clean face (I to 2 Mo), so the two faces' values are of unlike states.", "HCl* is bound differently on the clean face (Cl to 1 Mo), so the two faces' values are of unlike states."], "doubts": ["Some of these results are doubtful; see the notes after them."], "notes_on_the_results": {"doubts": ["In rev-vdW-DF2 1 of 5 starts of HI* on the clean face didn't stay as they were. The lowest of those became H* + I*, 2.49 eV below the given state, which may be short-lived.", "In rev-vdW-DF2 4 of 5 starts of HCl* on the clean face didn't stay as they were. The lowest of those became Cl* + H*, 2.54 eV below the given state, which may be short-lived."]}, "run_times": ["a search for a fragment's layers with the learned potential PET-MAD (80 atoms): 1,005 s on 16 vCPUs (AMD EPYC).", "anneals by molecular dynamics, and relaxations with a learned potential, and not DFT (74 atoms): 76 s on one shared H100.", "relaxations with a learned potential, and not DFT (74 atoms): 2 s on one shared H100.", "rev-vdW-DF2 relaxation of a slab in our DFT code, 5 runs (74 atoms): 46 to 261 s each on 16 vCPUs (AMD EPYC, Intel Xeon).", "rev-vdW-DF2 single point on a slab in our DFT code, with a search for lower electronic states, 4 runs (74 to 77 atoms): 24 to 526 s each on 16 vCPUs (AMD EPYC).", "a search for a fragment's poses with the learned potential PET-MAD (66 atoms): 102 s on 16 vCPUs (AMD EPYC).", "a search for a step's saddles with the learned potential PET-MAD, 2 runs (67 to 77 atoms): 1,655 to 1,809 s each on 16 vCPUs (AMD EPYC, Intel Xeon).", "a search for a fragment's poses among spectators with the learned potential PET-MAD (76 atoms): 290 s on 16 vCPUs (Intel Xeon).", "rev-vdW-DF2 search for a saddle and its ends in our DFT code, with the learned potential PET-MAD choosing the steps (77 atoms): 1,139 s on 16 vCPUs (AMD EPYC).", "r²SCAN+rVV10 single point on a slab in our DFT code, with a search for lower electronic states, 2 runs (74 to 77 atoms): 152 to 163 s each on 16 vCPUs (AMD EPYC).", "optB88-vdW single point on a slab in our DFT code, with a search for lower electronic states, 2 runs (74 to 77 atoms): 42 to 232 s each on 16 vCPUs (AMD EPYC, Intel Xeon).", "RPBE single point on a slab in our DFT code, with a search for lower electronic states, 2 runs (74 to 77 atoms): 41 to 91 s each on 16 vCPUs (AMD EPYC, Intel Xeon).", "rev-vdW-DF2 force constants of an adsorbate by finite differences in our DFT code (77 atoms): 375 s on 16 vCPUs (Intel Xeon)."]}